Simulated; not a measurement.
{"formula": "TaNi2Rh", "space_group": "Amm2", "property": "relaxed structure and formation energy", "method": {"name": "r²SCAN", "program": "dft", "known_error": "On alloys and other crystals with few anions or none in our tests, it missed measured formation enthalpies by 0.05 eV per atom and volumes by 1.5% on average. Its competing phases and elements may have used any of our builds. Put on one zero, their energies agreed within 0.13 meV per atom in nine of ten, but about one magnetic run in fifty ended in another state."}, "notes": ["A learned potential took the relaxation's first steps, and DFT finished it. No distortion of lower symmetry was looked for, except any that an order of spins or orbitals brings, so the crystal may be unstable against one.", "The values with spin–orbit coupling rest on a further run, with no atom moved. All the others leave it out.", "The hull is built from a list of measured and predicted phases of these elements, in the same method. Most of those were relaxed by a learned potential and then loosely by DFT, which in a few left the potential's cell as it was.", "In our tests the cohesive energies of 22 transition metals missed by 0.4 eV per atom on average, and a compound carries its elements' errors in proportion.", "The states at the Fermi level are averaged over about 0.1 eV.", "A label such as Ta1 counts that element's sites, in the structure's order.", "The formation energy is relative to bcc Ta, ferromagnetic fcc Ni and fcc Rh.", "Our list of phases has no other structure of this formula, so none was compared."], "structure": {"cell": {"a": 4.243, "b": 5.354, "c": 9.075}, "sites": [["Ta", "2a", 0, 0, 0], ["Ta", "2b", 0.5, 0, 0.3305], ["Ni", "2a", 0, 0, 0.5023], ["Ni", "2b", 0.5, 0, 0.8297], ["Ni", "4d", 0, 0.2395, 0.7534], ["Rh", "4e", 0.5, 0.2417, 0.5861]], "relaxed_in": "r²SCAN", "before_relaxation": {"source": "a calculated one, made by putting other elements into a structure from the Materials Project or the Crystallography Open Database and relaxing it with the learned potential PET-OMat", "space_group": "Amm2", "cell": {"a": 4.295, "b": 5.379, "c": 9.14}, "sites": [["Ta", "2a", 0, 0, 0], ["Ta", "2b", 0.5, 0, 0.3311], ["Ni", "2a", 0, 0, 0.5012], ["Ni", "2b", 0.5, 0, 0.829], ["Ni", "4d", 0, 0.2416, 0.7531], ["Rh", "4e", 0.5, 0.2426, 0.5856]]}}, "values": {"formation_energy_eV_per_atom": -0.44, "energy_above_hull_meV_per_atom": 8, "cohesive_energy_eV_per_atom": 6.12, "band_gap_eV": 0.0, "states_at_fermi_level_per_eV_per_atom": 0.31, "unenhanced_sommerfeld_coefficient_mJ_per_K2_per_mol_of_atoms": 0.73, "density_g_per_cm3": 12.93, "volume_Å3_per_atom": 12.89, "magnetic_order": "none", "formation_energy_with_spin_orbit_eV_per_atom": -0.444, "band_gap_with_spin_orbit_eV": 0.0, "states_at_fermi_level_with_spin_orbit_per_eV_per_atom": 0.3, "dimensions_of_bonding": 3, "is_polar": true, "nearest_neighbours_Å": {"Ni–Ni": 2.56, "Ni–Rh": 2.56, "Ta–Ni": 2.58, "Ta–Rh": 2.61}, "neighbours": {"Ta1": "8 Ni at 2.58 to 2.69 Å and 4 Rh at 2.65 Å [anticuboctahedron]", "Ta2": "4 Rh (2 at 2.61 and 2 at 2.66 Å) and 8 Ni (6 at 2.63 and 2 at 2.68 Å) [anticuboctahedron]", "Ni1": "4 Rh at 2.60 Å, 4 Ni (2 at 2.61 and 2 at 2.65 Å) and 4 Ta (2 at 2.63 and 2 at 2.68 Å) [anticuboctahedron]", "Ni2": "4 Rh (2 at 2.56 and 2 at 2.71 Å), 4 Ni at 2.57 Å and 4 Ta (2 at 2.62 and 2 at 2.68 Å) [anticuboctahedron]", "Ni3": "6 Ni at 2.56 to 2.79 Å, 4 Ta (1 at 2.58, 2 at 2.63 and 1 at 2.69 Å) and 2 Rh at 2.61 Å [anticuboctahedron]", "Rh": "6 Ni at 2.56 to 2.71 Å, 2 Rh at 2.59 and 2.77 Å and 4 Ta (1 at 2.61, 2 at 2.65 and 1 at 2.66 Å) [anticuboctahedron]"}, "shortest_distances_of_other_pairs_Å": {"Ta–Ta": 3.67}, "lowest_mixture_of_other_formulas": [{"formula": "TaNi3", "space_group": "I4/mmm", "share_of_atoms": 0.5, "formation_energy_eV_per_atom": -0.341, "structure_is_from": "the Materials Project"}, {"formula": "TaNiRh2", "space_group": "P4/mmm", "share_of_atoms": 0.5, "formation_energy_eV_per_atom": -0.555, "structure_is_from": "Alexandria"}], "energy_above_that_mixture_meV_per_atom": 8}, "notes_on_the_results": {"notes": ["The relaxed crystal is itself among the listed phases, one built by analogy with a form of TaCoNi₂.", "No lower state came from starting with parallel spins."]}, "run_times": {"relaxation_and_ground_state": ["The learned potential PET-OMat, first guess at the structure, which DFT may not use (8 atoms): 10 s on 4 vCPUs (Intel Xeon).", "r²SCAN single point, 5 runs (8 atoms): from 8 s (300 k-points, light settings) to 24 s (96 k-points, spin-polarised) on 4 vCPUs, summing to 93 s.", "r²SCAN relaxation (8 atoms, 360 k-points, 5 steps): 17 s on 4 vCPUs (AMD EPYC 9R45).", "r²SCAN single point with band energies (8 atoms, 420 k-points, bands at 325 k-points): 32 s on 4 vCPUs (AMD EPYC).", "r²SCAN single point with density of states (8 atoms, 216 k-points, 1,728-point k-mesh for the density of states): 31 s on 4 vCPUs (Intel Xeon Platinum 8488C).", "r²SCAN+SOC single point with density of states (8 atoms, 216 k-points, 1,728-point k-mesh for the density of states): 5 s on one H100 GPU.", "Together these used 12 vCPU-minutes and 5 s of an H100."]}}